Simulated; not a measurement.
{"material": "amorphous AlN on Ge₇Sn", "family": "amorphous insulators on silicon, germanium and other cubic channels", "design": {"channel": "Ge7Sn", "host": "Al", "guest": null, "share": 0.2, "nitrogen": 1}, "what": "one periodic stack of amorphous AlN and Ge₇Sn(001), with two interfaces", "formula": "Al95Sn12Ge76N105O", "method": "A stack is periodic, with two abrupt interfaces on Ge₇Sn(001), and has no native oxide, interlayer, hydrogen or fixed charge. The insulator has just enough extra anions to take the electrons of the faces' cut bonds. The channel is an unstrained, ordered cell of eight atoms, and not a random alloy. The insulator was melted and quenched between the faces by the learned potential PET-MAD, with every mass set to 25 u, under restraints that keep the channel whole, its back bonds free of anions, the anions apart and the film unpolarised. Then r²SCAN relaxed it for up to about eight steps at one k-point, with the channel's inner planes held, and lined up the two sides by the potentials at their atoms. The insulator's edges are medians over 6 cells of the glass alone, which PET-MAD quenched and r²SCAN relaxed. They are from PBE0 with 1/ε∞ of exact exchange, in one snapshot of PET-MAD's zero-point and 300 K vibrations. The channel's edges are HSE06's at r²SCAN's lattice, with the valence edge raised as spin–orbit coupling raises r²SCAN's. The code is our DFT code, but for the channel's lattice and spin–orbit shift and the glass's ε∞, which are VASP's.", "check_against_measurements": {"summary": "This method failed its check, against internal photoemission from one group on 12 channels and photoemission from seven groups on silicon. Between channels, a change in the insulator's conduction edge over the channel's valence edge was 0.68 eV off (root mean square), where 0.5 was allowed and predicting no change gives 0.70. A change of insulator was 0.69 eV off for electrons, against 0.64, and 0.87 for holes, against 0.92. Without silica, both were about twice as far off as predicting no change. Against internal photoemission, the conduction edges of insulators other than silica lay 0.5 eV too low on silicon, on average, and 0.5 eV too high on germanium. Barriers for holes were 0.7 eV too high on average, and Al₂O₃'s and HfO₂'s on silicon 0.9 to 2.3 eV too high. Nine of the alloy channels weren't compared, SiGe among them. The channel's gap, which the barrier for electrons subtracts, is unchecked, as are the density, the permittivity and the bonds.", "properties": {}}, "caveats": ["The potential feels no long-range field, and it sets where the ions near the interface end up, and so the interface's dipole. Melting eight pairs again in r²SCAN moved their mean barriers by up to 0.7 eV, and the standard errors leave that out.", "A stack has a gap if r²SCAN gives it over 0.3 eV at its one k-point. The others are averaged in, and the mean is unsound if they are the majority.", "By our own rule, a cell is partly crystallised if its cations' strongest Bragg peak is over half a perfect crystal's. Glassy ones have 0.15 to 0.4 of it, and some lie between.", "The hybrid's gaps of these glasses can miss those of real films by about 2 eV either way. Silica's is 9.9 eV against a measured 8.9 (Afanas'ev and Stesmans, 2000)."], "caution": "Some of these results are doubtful; see the notes after them.", "this_stack": {"electron_barrier_ev": null, "hole_barrier_ev": null, "r2scan_gap_at_one_k_point_ev": 0.29}, "mean_of_all_stacks": {"electron_barrier_ev": null, "hole_barrier_ev": null, "percent_with_a_gap": 0.0}, "partly_crystallised": false, "strongest_bragg_peak_of_the_cations": 0.159, "mean_atom_of_the_channel_faces": {"bonds_to_insulator_anions": 1.812, "bonds_to_insulator_cations": 0.25, "bonds_along_the_face": 0.125, "share_with_under_four_bonds": 0.062}, "largest_force_left_ev_angstrom": 0.121, "quench_ps": 14.1, "structure_from_learned_potential": {"lattice_angstrom": [[11.592, 0.0, 0.0], [0.0, 11.592, 0.0], [0.0, 0.0, 34.382]], "sites_fractional": [["Ge", 0.0618, 0.0443, 0.4348], ["Ge", 0.2676, 0.2485, 0.4217], ["Ge", 0.9876, 0.4675, 0.4277], ["Ge", 0.2768, 0.777, 0.4439], ["Ge", 0.499, 0.9745, 0.4335], ["Ge", 0.7665, 0.2699, 0.4277], ["Ge", 0.5418, 0.541, 0.4149], ["Ge", 0.7058, 0.6849, 0.409], ["Ge", 0.1352, 0.374, 0.3831], ["Sn", 0.3946, 0.1124, 0.38], ["Ge", 0.1456, 0.8826, 0.3888], ["Sn", 0.3599, 0.6385, 0.3855], ["Ge", 0.6336, 0.3759, 0.3802], ["Sn", 0.8851, 0.1175, 0.3875], ["Ge", 0.6258, 0.8691, 0.3837], ["Sn", 0.8941, 0.6147, 0.3753], ["Ge", 0.0053, 0.2522, 0.3399], ["Ge", 0.2498, 0.9951, 0.338], ["Ge", 0.0176, 0.767, 0.3397], ["Ge", 0.2455, 0.4997, 0.3387], ["Ge", 0.5099, 0.2564, 0.3377], ["Ge", 0.7487, 0.995, 0.3406], ["Ge", 0.4979, 0.757, 0.3385], ["Ge", 0.749, 0.4931, 0.3349], ["Ge", 0.125, 0.125, 0.2964], ["Ge", 0.375, 0.375, 0.2964], ["Ge", 0.125, 0.625, 0.2964], ["Ge", 0.375, 0.875, 0.2964], ["Ge", 0.625, 0.125, 0.2964], ["Ge", 0.875, 0.375, 0.2964], ["Ge", 0.625, 0.625, 0.2964], ["Ge", 0.875, 0.875, 0.2964], ["Ge", 0.0041, 0.9959, 0.2557], ["Ge", 0.2459, 0.2541, 0.2557], ["Ge", 0.0041, 0.4959, 0.2557], ["Ge", 0.2459, 0.7541, 0.2557], ["Ge", 0.5041, 0.9959, 0.2557], ["Ge", 0.7459, 0.2541, 0.2557], ["Ge", 0.5041, 0.4959, 0.2557], ["Ge", 0.7459, 0.7541, 0.2557], ["Ge", 0.125, 0.375, 0.2121], ["Sn", 0.375, 0.125, 0.2121], ["Ge", 0.125, 0.875, 0.2121], ["Sn", 0.375, 0.625, 0.2121], ["Ge", 0.625, 0.375, 0.2121], ["Sn", 0.875, 0.125, 0.2121], ["Ge", 0.625, 0.875, 0.2121], ["Sn", 0.875, 0.625, 0.2121], ["Ge", 0.0041, 0.2541, 0.1686], ["Ge", 0.2459, 0.9959, 0.1686], ["Ge", 0.0041, 0.7541, 0.1686], ["Ge", 0.2459, 0.4959, 0.1686], ["Ge", 0.5041, 0.2541, 0.1686], ["Ge", 0.7459, 0.9959, 0.1686], ["Ge", 0.5041, 0.7541, 0.1686], ["Ge", 0.7459, 0.4959, 0.1686], ["Ge", 0.125, 0.125, 0.1278], ["Ge", 0.375, 0.375, 0.1278], ["Ge", 0.125, 0.625, 0.1278], ["Ge", 0.375, 0.875, 0.1278], ["Ge", 0.625, 0.125, 0.1278], ["Ge", 0.875, 0.375, 0.1278], ["Ge", 0.625, 0.625, 0.1278], ["Ge", 0.875, 0.875, 0.1278], ["Ge", 0.995, 0.0068, 0.0897], ["Ge", 0.2541, 0.2509, 0.0857], ["Ge", 0.0079, 0.4952, 0.0837], ["Ge", 0.238, 0.7559, 0.085], ["Ge", 0.502, 0.996, 0.088], ["Ge", 0.7463, 0.2575, 0.0886], ["Ge", 0.4956, 0.5004, 0.0851], ["Ge", 0.7547, 0.7496, 0.088], ["Ge", 0.1332, 0.3678, 0.0398], ["Sn", 0.3915, 0.1282, 0.0398], ["Ge", 0.0948, 0.8774, 0.0467], ["Sn", 0.3789, 0.6438, 0.0371], ["Ge", 0.6202, 0.3667, 0.0461], ["Sn", 0.8837, 0.1447, 0.0428], ["Ge", 0.6313, 0.8763, 0.0493], ["Sn", 0.8862, 0.6371, 0.0387], ["Ge", 0.0345, 0.2324, 0.9907], ["Ge", 0.216, 0.0105, 0.0114], ["Ge", 0.9413, 0.8223, 0.9927], ["Ge", 0.2678, 0.4819, 0.9995], ["Ge", 0.5685, 0.2122, 0.9942], ["Ge", 0.7456, 0.0065, 0.007], ["Ge", 0.5497, 0.7486, 0.9977], ["Ge", 0.7191, 0.5159, 0.0076], ["Al", 0.2122, 0.3914, 0.6221], ["Al", 0.0848, 0.8434, 0.5047], ["Al", 0.8335, 0.5759, 0.7981], ["Al", 0.0744, 0.6635, 0.7717], ["Al", 0.3576, 0.0243, 0.6356], ["Al", 0.5818, 0.274, 0.7295], ["Al", 0.3856, 0.3193, 0.9325], ["N", 0.0168, 0.9402, 0.6594], ["N", 0.0496, 0.6868, 0.7142], ["Al", 0.2592, 0.3667, 0.5381], ["Al", 0.0822, 0.5458, 0.6867], ["N", 0.5241, 0.5295, 0.4676], ["N", 0.0626, 0.0009, 0.4883], ["Al", 0.6571, 0.59, 0.49], ["Al", 0.4568, 0.2565, 0.6437], ["Al", 0.5002, 0.2031, 0.8127], ["N", 0.2774, 0.9376, 0.9673], ["N", 0.0963, 0.4599, 0.7331], ["N", 0.9978, 0.0674, 0.7489], ["Al", 0.0437, 0.2397, 0.5655], ["Al", 0.6749, 0.0533, 0.7907], ["Al", 0.9663, 0.3163, 0.6486], ["Al", 0.9537, 0.7487, 0.8305], ["N", 0.3402, 0.0705, 0.5166], ["Al", 0.9739, 0.4632, 0.5755], ["Al", 0.6954, 0.8612, 0.9353], ["N", 0.5754, 0.8169, 0.854], ["N", 0.3854, 0.5463, 0.8606], ["Al", 0.5036, 0.436, 0.8647], ["Al", 0.9021, 0.6593, 0.4776], ["N", 0.1723, 0.4678, 0.8828], ["N", 0.4709, 0.8485, 0.5486], ["N", 0.5449, 0.0436, 0.4822], ["N", 0.2963, 0.713, 0.5964], ["N", 0.4364, 0.8876, 0.6336], ["Al", 0.5843, 0.1635, 0.5889], ["N", 0.6196, 0.7412, 0.619], ["Al", 0.3039, 0.9324, 0.7121], ["Al", 0.1423, 0.5816, 0.5053], ["Al", 0.6855, 0.5829, 0.9317], ["N", 0.3588, 0.5146, 0.7246], ["N", 0.066, 0.8946, 0.5556], ["Al", 0.9526, 0.9348, 0.7746], ["N", 0.2271, 0.653, 0.7838], ["N", 0.1803, 0.733, 0.4835], ["Al", 0.7605, 0.9502, 0.7154], ["Al", 0.6896, 0.5408, 0.7153], ["Al", 0.3558, 0.8578, 0.5846], ["N", 0.2855, 0.4442, 0.949], ["Al", 0.347, 0.1638, 0.8769], ["Al", 0.8786, 0.4098, 0.4977], ["N", 0.188, 0.5339, 0.6474], ["N", 0.4829, 0.3244, 0.5223], ["N", 0.9302, 0.3131, 0.7561], ["Al", 0.4062, 0.4271, 0.4821], ["N", 0.0605, 0.757, 0.6232], ["Al", 0.6654, 0.3561, 0.9326], ["N", 0.2567, 0.2107, 0.9212], ["Al", 0.9284, 0.4564, 0.7286], ["Al", 0.6476, 0.3189, 0.5118], ["Al", 0.4361, 0.9398, 0.5074], ["N", 0.2601, 0.4747, 0.5006], ["N", 0.6595, 0.8918, 0.6805], ["N", 0.5474, 0.8494, 0.9568], ["Al", 0.293, 0.8809, 0.8775], ["Al", 0.9148, 0.7166, 0.9118], ["N", 0.8799, 0.366, 0.4457], ["N", 0.9899, 0.5887, 0.8158], ["Al", 0.1049, 0.7988, 0.6774], ["N", 0.6329, 0.4736, 0.8948], ["N", 0.566, 0.1891, 0.6829], ["Al", 0.4907, 0.5794, 0.7421], ["N", 0.3142, 0.3265, 0.6607], ["N", 0.0524, 0.8198, 0.7947], ["N", 0.8098, 0.8981, 0.9741], ["Al", 0.2183, 0.8196, 0.7913], ["Al", 0.8397, 0.56, 0.6471], ["N", 0.1889, 0.2185, 0.5438], ["Al", 0.2045, 0.0686, 0.9364], ["N", 0.8131, 0.2628, 0.6301], ["Al", 0.3601, 0.7478, 0.6498], ["Al", 0.9313, 0.236, 0.8936], ["N", 0.3791, 0.2871, 0.4559], ["N", 0.8206, 0.0932, 0.6981], ["N", 0.0189, 0.807, 0.946], ["N", 0.5715, 0.3218, 0.6108], ["Al", 0.7036, 0.7395, 0.8618], ["Al", 0.7563, 0.8421, 0.7854], ["N", 0.8238, 0.5054, 0.5965], ["N", 0.6893, 0.6934, 0.5344], ["Al", 0.5936, 0.9054, 0.6317], ["Al", 0.9911, 0.7531, 0.5664], ["N", 0.7658, 0.2669, 0.9008], ["Al", 0.9139, 0.8213, 0.636], ["N", 0.7891, 0.7173, 0.8175], ["N", 0.1612, 0.9572, 0.8997], ["N", 0.9973, 0.532, 0.4791], ["N", 0.2045, 0.2212, 0.7444], ["Al", 0.8507, 0.1749, 0.7452], ["N", 0.5421, 0.0531, 0.822], ["Al", 0.72, 0.1433, 0.6578], ["Al", 0.7996, 0.9991, 0.5813], ["Al", 0.7953, 0.8157, 0.5335], ["N", 0.6842, 0.1971, 0.5481], ["N", 0.5815, 0.3343, 0.8293], ["Al", 0.7142, 0.5521, 0.5603], ["N", 0.4795, 0.6483, 0.7892], ["N", 0.6098, 0.4299, 0.7424], ["N", 0.7482, 0.719, 0.9131], ["Al", 0.4574, 0.1, 0.7142], ["N", 0.6231, 0.618, 0.9808], ["N", 0.7904, 0.9764, 0.5249], ["N", 0.6527, 0.929, 0.7582], ["N", 0.7599, 0.6627, 0.4577], ["N", 0.3923, 0.877, 0.4585], ["N", 0.0634, 0.3489, 0.6059], ["N", 0.3315, 0.1586, 0.8224], ["Al", 0.3165, 0.2667, 0.7785], ["N", 0.7883, 0.4317, 0.8159], ["N", 0.275, 0.7424, 0.9087], ["Al", 0.1514, 0.0801, 0.7585], ["Al", 0.9829, 0.0706, 0.6898], ["Al", 0.2882, 0.4083, 0.8516], ["N", 0.2923, 0.4162, 0.7982], ["N", 0.931, 0.3378, 0.5424], ["N", 0.8304, 0.574, 0.7429], ["N", 0.9479, 0.5625, 0.9047], ["N", 0.9258, 0.8377, 0.874], ["N", 0.4239, 0.5937, 0.6473], ["Al", 0.2356, 0.5027, 0.7554], ["Al", 0.1923, 0.1118, 0.499], ["Al", 0.9139, 0.448, 0.938], ["N", 0.7284, 0.4603, 0.5155], ["N", 0.1149, 0.1, 0.9802], ["Al", 0.7122, 0.3868, 0.6269], ["Al", 0.5689, 0.8436, 0.7235], ["Al", 0.8927, 0.7103, 0.7176], ["N", 0.8409, 0.7103, 0.6666], ["Al", 0.9213, 0.3491, 0.8087], ["Al", 0.8304, 0.9735, 0.8638], ["N", 0.6751, 0.0443, 0.6142], ["Al", 0.7533, 0.1124, 0.9216], ["Al", 0.0737, 0.298, 0.732], ["N", 0.167, 0.1564, 0.4482], ["N", 0.5296, 0.3004, 0.953], ["N", 0.6852, 0.1187, 0.9733], ["N", 0.2577, 0.8113, 0.6842], ["N", 0.7695, 0.455, 0.9598], ["Al", 0.0258, 0.4942, 0.8626], ["Al", 0.1794, 0.8296, 0.9384], ["Al", 0.685, 0.7403, 0.6687], ["N", 0.9123, 0.0753, 0.9002], ["Al", 0.3027, 0.1119, 0.5675], ["N", 0.25, 0.9859, 0.5978], ["Al", 0.3325, 0.4933, 0.6748], ["N", 0.9413, 0.4626, 0.6742], ["N", 0.8498, 0.8428, 0.5876], ["N", 0.0583, 0.2195, 0.6822], ["N", 0.3376, 0.8607, 0.8263], ["N", 0.0121, 0.3171, 0.9416], ["N", 0.6947, 0.9823, 0.8965], ["Al", 0.2824, 0.5859, 0.8999], ["Al", 0.9599, 0.0032, 0.5318], ["Al", 0.7154, 0.3711, 0.8605], ["O", 0.4529, 0.9435, 0.724], ["Al", 0.5546, 0.9681, 0.8683], ["N", 0.8199, 0.9808, 0.8103], ["Al", 0.827, 0.2361, 0.5711], ["N", 0.4092, 0.0006, 0.8949], ["Al", 0.572, 0.5901, 0.6319], ["Al", 0.3517, 0.5782, 0.809], ["N", 0.5982, 0.6813, 0.7137], ["Al", 0.4412, 0.1824, 0.4917], ["N", 0.4252, 0.143, 0.6038], ["Al", 0.2299, 0.2125, 0.6879], ["N", 0.068, 0.5949, 0.561], ["N", 0.2518, 0.9622, 0.7636], ["Al", 0.6733, 0.3634, 0.7867], ["Al", 0.38, 0.5772, 0.5945], ["Al", 0.372, 0.0093, 0.804], ["Al", 0.4707, 0.7664, 0.8216], ["N", 0.4569, 0.2082, 0.757], ["Al", 0.1076, 0.9205, 0.6068], ["N", 0.5434, 0.5504, 0.5776], ["N", 0.8589, 0.8462, 0.7418], ["Al", 0.0063, 0.941, 0.906], ["N", 0.3247, 0.4262, 0.5832], ["N", 0.9341, 0.1129, 0.5712], ["N", 0.937, 0.7661, 0.5124], ["N", 0.3997, 0.3209, 0.8791], ["Al", 0.1557, 0.6407, 0.6059], ["Al", 0.6931, 0.0912, 0.503], ["N", 0.7045, 0.225, 0.4727], ["N", 0.6881, 0.5123, 0.6611], ["Al", 0.1649, 0.353, 0.9217], ["Al", 0.4854, 0.3936, 0.5717], ["Al", 0.5697, 0.7356, 0.5664], ["Al", 0.4197, 0.9244, 0.9427], ["N", 0.3183, 0.0794, 0.685], ["N", 0.7038, 0.2041, 0.7672], ["N", 0.9864, 0.3311, 0.855]]}, "structure_after_r2scan": {"lattice_angstrom": [[11.592, 0.0, 0.0], [0.0, 11.592, 0.0], [0.0, 0.0, 34.382]], "sites_fractional": [["Ge", 0.0526, 0.0404, 0.4337], ["Ge", 0.2596, 0.2444, 0.4211], ["Ge", 0.9796, 0.4645, 0.4268], ["Ge", 0.2683, 0.7728, 0.4422], ["Ge", 0.4907, 0.9716, 0.4321], ["Ge", 0.7589, 0.2672, 0.4272], ["Ge", 0.5386, 0.5376, 0.4148], ["Ge", 0.702, 0.6829, 0.4094], ["Ge", 0.131, 0.3734, 0.3827], ["Sn", 0.3897, 0.1121, 0.3795], ["Ge", 0.1399, 0.88, 0.3875], ["Sn", 0.3578, 0.6346, 0.3846], ["Ge", 0.6286, 0.3732, 0.3794], ["Sn", 0.8791, 0.1182, 0.3859], ["Ge", 0.6236, 0.8676, 0.3836], ["Sn", 0.8896, 0.6157, 0.3754], ["Ge", 0.0041, 0.2516, 0.3398], ["Ge", 0.2476, 0.9932, 0.338], ["Ge", 0.0153, 0.7643, 0.3388], ["Ge", 0.2429, 0.4983, 0.3382], ["Ge", 0.5077, 0.2536, 0.337], ["Ge", 0.7462, 0.9925, 0.3399], ["Ge", 0.496, 0.7559, 0.3388], ["Ge", 0.7477, 0.491, 0.3355], ["Ge", 0.125, 0.125, 0.2964], ["Ge", 0.375, 0.375, 0.2964], ["Ge", 0.125, 0.625, 0.2964], ["Ge", 0.375, 0.875, 0.2964], ["Ge", 0.625, 0.125, 0.2964], ["Ge", 0.875, 0.375, 0.2964], ["Ge", 0.625, 0.625, 0.2964], ["Ge", 0.875, 0.875, 0.2964], ["Ge", 0.0041, 0.9959, 0.2557], ["Ge", 0.2459, 0.2541, 0.2557], ["Ge", 0.0041, 0.4959, 0.2557], ["Ge", 0.2459, 0.7541, 0.2557], ["Ge", 0.5041, 0.9959, 0.2557], ["Ge", 0.7459, 0.2541, 0.2557], ["Ge", 0.5041, 0.4959, 0.2557], ["Ge", 0.7459, 0.7541, 0.2557], ["Ge", 0.125, 0.375, 0.2121], ["Sn", 0.375, 0.125, 0.2121], ["Ge", 0.125, 0.875, 0.2121], ["Sn", 0.375, 0.625, 0.2121], ["Ge", 0.625, 0.375, 0.2121], ["Sn", 0.875, 0.125, 0.2121], ["Ge", 0.625, 0.875, 0.2121], ["Sn", 0.875, 0.625, 0.2121], ["Ge", 0.0041, 0.2541, 0.1686], ["Ge", 0.2459, 0.9959, 0.1686], ["Ge", 0.0041, 0.7541, 0.1686], ["Ge", 0.2459, 0.4959, 0.1686], ["Ge", 0.5041, 0.2541, 0.1686], ["Ge", 0.7459, 0.9959, 0.1686], ["Ge", 0.5041, 0.7541, 0.1686], ["Ge", 0.7459, 0.4959, 0.1686], ["Ge", 0.125, 0.125, 0.1278], ["Ge", 0.375, 0.375, 0.1278], ["Ge", 0.125, 0.625, 0.1278], ["Ge", 0.375, 0.875, 0.1278], ["Ge", 0.625, 0.125, 0.1278], ["Ge", 0.875, 0.375, 0.1278], ["Ge", 0.625, 0.625, 0.1278], ["Ge", 0.875, 0.875, 0.1278], ["Ge", 0.9955, 0.0066, 0.0893], ["Ge", 0.2536, 0.2528, 0.0852], ["Ge", 0.0051, 0.4981, 0.0838], ["Ge", 0.2361, 0.755, 0.0851], ["Ge", 0.5002, 0.9953, 0.0879], ["Ge", 0.7464, 0.2581, 0.088], ["Ge", 0.4942, 0.4985, 0.0847], ["Ge", 0.7524, 0.7516, 0.0878], ["Ge", 0.125, 0.3657, 0.0402], ["Sn", 0.3865, 0.1247, 0.0392], ["Ge", 0.0947, 0.8765, 0.0463], ["Sn", 0.3737, 0.6425, 0.0363], ["Ge", 0.6174, 0.3644, 0.0453], ["Sn", 0.8782, 0.1389, 0.042], ["Ge", 0.6259, 0.8741, 0.0488], ["Sn", 0.8781, 0.6344, 0.0377], ["Ge", 0.0262, 0.2302, 0.991], ["Ge", 0.2112, 0.0099, 0.0107], ["Ge", 0.9354, 0.8198, 0.9921], ["Ge", 0.2598, 0.4786, 0.9996], ["Ge", 0.5606, 0.2105, 0.9938], ["Ge", 0.738, 0.004, 0.0064], ["Ge", 0.5421, 0.747, 0.9976], ["Ge", 0.7115, 0.5143, 0.0066], ["Al", 0.2026, 0.3863, 0.6212], ["Al", 0.0751, 0.8381, 0.5033], ["Al", 0.8236, 0.5713, 0.7972], ["Al", 0.0647, 0.6589, 0.7707], ["Al", 0.348, 0.0188, 0.6347], ["Al", 0.5724, 0.2679, 0.7287], ["Al", 0.3759, 0.3149, 0.9318], ["N", 0.0068, 0.9346, 0.6582], ["N", 0.0398, 0.681, 0.7134], ["Al", 0.2479, 0.362, 0.5374], ["Al", 0.0717, 0.5399, 0.686], ["N", 0.516, 0.5255, 0.4671], ["N", 0.0533, 0.9954, 0.4869], ["Al", 0.6486, 0.5845, 0.49], ["Al", 0.4468, 0.2513, 0.6425], ["Al", 0.4907, 0.198, 0.8113], ["N", 0.269, 0.9365, 0.9659], ["N", 0.0863, 0.4538, 0.7322], ["N", 0.9898, 0.0612, 0.7478], ["Al", 0.0337, 0.2329, 0.5646], ["Al", 0.6641, 0.047, 0.7894], ["Al", 0.9569, 0.3103, 0.6477], ["Al", 0.944, 0.7444, 0.8296], ["N", 0.3308, 0.0648, 0.5156], ["Al", 0.9635, 0.4567, 0.5747], ["Al", 0.6868, 0.858, 0.9346], ["N", 0.5656, 0.8114, 0.8536], ["N", 0.3752, 0.5438, 0.8589], ["Al", 0.4934, 0.4325, 0.8634], ["Al", 0.8945, 0.6518, 0.4774], ["N", 0.1632, 0.4648, 0.8825], ["N", 0.461, 0.842, 0.5475], ["N", 0.5362, 0.0394, 0.4814], ["N", 0.2869, 0.7072, 0.5956], ["N", 0.4267, 0.8819, 0.6328], ["Al", 0.5748, 0.1576, 0.5881], ["N", 0.6092, 0.7356, 0.6183], ["Al", 0.2942, 0.927, 0.7112], ["Al", 0.134, 0.576, 0.5044], ["Al", 0.6752, 0.5801, 0.9309], ["N", 0.349, 0.5088, 0.7239], ["N", 0.0584, 0.8894, 0.5542], ["Al", 0.9438, 0.9287, 0.7734], ["N", 0.2173, 0.6478, 0.7826], ["N", 0.1702, 0.7281, 0.4816], ["Al", 0.7516, 0.9441, 0.7147], ["Al", 0.6795, 0.5355, 0.7142], ["Al", 0.3465, 0.8521, 0.5838], ["N", 0.2747, 0.4369, 0.9498], ["Al", 0.3369, 0.1612, 0.8758], ["Al", 0.8694, 0.4028, 0.497], ["N", 0.1776, 0.5284, 0.6467], ["N", 0.4755, 0.32, 0.5214], ["N", 0.9202, 0.3072, 0.7554], ["Al", 0.3981, 0.4218, 0.4816], ["N", 0.0514, 0.7524, 0.622], ["Al", 0.6559, 0.3535, 0.9317], ["N", 0.2462, 0.2073, 0.9197], ["Al", 0.9183, 0.451, 0.7278], ["Al", 0.6393, 0.3134, 0.5115], ["Al", 0.4268, 0.9347, 0.5063], ["N", 0.2527, 0.4704, 0.5003], ["N", 0.6515, 0.8869, 0.6794], ["N", 0.5387, 0.8485, 0.9564], ["Al", 0.2832, 0.88, 0.8766], ["Al", 0.9051, 0.7145, 0.9113], ["N", 0.8707, 0.3645, 0.4443], ["N", 0.9802, 0.5842, 0.8148], ["Al", 0.0948, 0.7932, 0.6764], ["N", 0.6229, 0.4705, 0.8934], ["N", 0.5561, 0.1834, 0.6818], ["Al", 0.4807, 0.5749, 0.7408], ["N", 0.3044, 0.3211, 0.6596], ["N", 0.0435, 0.8148, 0.7938], ["N", 0.8028, 0.8951, 0.9734], ["Al", 0.2092, 0.814, 0.7904], ["Al", 0.8291, 0.5536, 0.6463], ["N", 0.1791, 0.2132, 0.5426], ["Al", 0.1938, 0.0665, 0.9357], ["N", 0.8033, 0.2563, 0.6293], ["Al", 0.3497, 0.742, 0.6489], ["Al", 0.9218, 0.2333, 0.8934], ["N", 0.37, 0.2823, 0.4558], ["N", 0.8111, 0.0879, 0.6976], ["N", 0.0108, 0.8056, 0.9448], ["N", 0.5619, 0.3159, 0.6096], ["Al", 0.6948, 0.7354, 0.861], ["Al", 0.7473, 0.8368, 0.7841], ["N", 0.8137, 0.4981, 0.5958], ["N", 0.6803, 0.6872, 0.534], ["Al", 0.5837, 0.8994, 0.6308], ["Al", 0.9824, 0.7485, 0.5652], ["N", 0.7556, 0.2631, 0.8998], ["Al", 0.9045, 0.8151, 0.6348], ["N", 0.7802, 0.7135, 0.8167], ["N", 0.1511, 0.9552, 0.8989], ["N", 0.9899, 0.5252, 0.4789], ["N", 0.1948, 0.2165, 0.7434], ["Al", 0.8411, 0.1687, 0.7448], ["N", 0.5317, 0.0472, 0.8204], ["Al", 0.7105, 0.1365, 0.657], ["Al", 0.7907, 0.9923, 0.5803], ["Al", 0.7861, 0.8096, 0.5327], ["N", 0.6749, 0.1907, 0.5473], ["N", 0.5712, 0.3291, 0.8284], ["Al", 0.7043, 0.5457, 0.5599], ["N", 0.4697, 0.6453, 0.7879], ["N", 0.6, 0.4242, 0.7413], ["N", 0.739, 0.716, 0.9123], ["Al", 0.4466, 0.0956, 0.7129], ["N", 0.6148, 0.6161, 0.9802], ["N", 0.7823, 0.9704, 0.524], ["N", 0.6427, 0.9224, 0.7572], ["N", 0.7522, 0.6552, 0.4579], ["N", 0.3832, 0.8744, 0.4566], ["N", 0.0541, 0.3428, 0.6049], ["N", 0.3226, 0.1549, 0.8213], ["Al", 0.3067, 0.2627, 0.7776], ["N", 0.7782, 0.4267, 0.815], ["N", 0.2639, 0.7413, 0.9072], ["Al", 0.1431, 0.0753, 0.7577], ["Al", 0.9735, 0.0651, 0.689], ["Al", 0.2784, 0.4054, 0.851], ["N", 0.2827, 0.4117, 0.7975], ["N", 0.9209, 0.3308, 0.5416], ["N", 0.8203, 0.5688, 0.7419], ["N", 0.9397, 0.5605, 0.904], ["N", 0.9157, 0.8347, 0.873], ["N", 0.4136, 0.5878, 0.6465], ["Al", 0.225, 0.4973, 0.7544], ["Al", 0.1831, 0.1065, 0.4979], ["Al", 0.9039, 0.4459, 0.9369], ["N", 0.7198, 0.4547, 0.515], ["N", 0.1084, 0.0992, 0.9803], ["Al", 0.7021, 0.3802, 0.6262], ["Al", 0.5594, 0.8386, 0.7221], ["Al", 0.8831, 0.7047, 0.7165], ["N", 0.8315, 0.7041, 0.6654], ["Al", 0.9117, 0.3448, 0.8078], ["Al", 0.8212, 0.971, 0.8625], ["N", 0.6659, 0.038, 0.6132], ["Al", 0.7432, 0.1087, 0.9207], ["Al", 0.0636, 0.2925, 0.731], ["N", 0.1581, 0.1512, 0.4466], ["N", 0.5202, 0.2982, 0.9523], ["N", 0.6744, 0.1141, 0.9723], ["N", 0.2473, 0.8057, 0.6835], ["N", 0.7597, 0.4532, 0.9583], ["Al", 0.0165, 0.4916, 0.8619], ["Al", 0.1708, 0.8293, 0.9376], ["Al", 0.6763, 0.7362, 0.6675], ["N", 0.9026, 0.0723, 0.899], ["Al", 0.293, 0.1057, 0.5666], ["N", 0.2408, 0.9807, 0.597], ["Al", 0.3223, 0.4883, 0.6741], ["N", 0.9311, 0.4566, 0.6733], ["N", 0.8417, 0.8368, 0.5863], ["N", 0.0486, 0.214, 0.6813], ["N", 0.3279, 0.8562, 0.8255], ["N", 0.0017, 0.3138, 0.9411], ["N", 0.6857, 0.9786, 0.8953], ["Al", 0.2714, 0.5865, 0.8973], ["Al", 0.951, 0.9979, 0.5309], ["Al", 0.704, 0.367, 0.8595], ["O", 0.4436, 0.9387, 0.7221], ["Al", 0.5458, 0.9639, 0.8671], ["N", 0.8104, 0.9769, 0.8087], ["Al", 0.8169, 0.2293, 0.5707], ["N", 0.4009, 0.9984, 0.8936], ["Al", 0.5617, 0.5849, 0.6314], ["Al", 0.3421, 0.5726, 0.8071], ["N", 0.5883, 0.6759, 0.7122], ["Al", 0.4322, 0.1775, 0.4912], ["N", 0.4158, 0.1372, 0.6028], ["Al", 0.22, 0.2074, 0.6869], ["N", 0.058, 0.589, 0.5603], ["N", 0.2438, 0.9573, 0.7629], ["Al", 0.6633, 0.3583, 0.7858], ["Al", 0.3704, 0.5715, 0.5938], ["Al", 0.3632, 0.0047, 0.8031], ["Al", 0.4601, 0.7604, 0.8216], ["N", 0.4468, 0.2031, 0.7557], ["Al", 0.0987, 0.9147, 0.6056], ["N", 0.533, 0.5457, 0.5768], ["N", 0.8503, 0.8408, 0.7408], ["Al", 0.9964, 0.9377, 0.905], ["N", 0.3151, 0.4211, 0.5823], ["N", 0.9245, 0.1065, 0.5705], ["N", 0.928, 0.7604, 0.5116], ["N", 0.3899, 0.3185, 0.8784], ["Al", 0.1457, 0.6354, 0.6051], ["Al", 0.6847, 0.0854, 0.5025], ["N", 0.6998, 0.2202, 0.4726], ["N", 0.678, 0.5054, 0.6602], ["Al", 0.1549, 0.3492, 0.9217], ["Al", 0.4755, 0.3887, 0.5707], ["Al", 0.5597, 0.7283, 0.5657], ["Al", 0.4117, 0.9247, 0.942], ["N", 0.3071, 0.0737, 0.6841], ["N", 0.6938, 0.199, 0.7663], ["N", 0.9761, 0.3278, 0.8543]]}, "definitions": "The barrier for holes is the channel's valence edge less the insulator's, and that for electrons is the insulator's conduction edge less the channel's. By our own rule, the glass's valence edge passes over one filled level for every 20 anions, which in oxides usually puts it 0.2 to 0.7 eV under the highest, and with nitrogen can put it further. Its conduction edge passes over up to as many empty levels that are spread over fewer than ten atoms.", "notes_on_the_results": {"caveats": ["The channel has next to no gap in this calculation, and any that the real one has would lower the barrier for electrons."], "why_null": "Most of this design's stacks have no gap, so charge can cross their interfaces and pin the line-up. The mean barriers are left null, as are those of each stack with no gap."}, "run_times": ["r²SCAN and HSE06 on the channel's crystal in our DFT code (8 atoms): 55 s on 16 vCPUs (Intel Xeon).", "melt, quench and vibrations of the glass with PET-MAD, 6 runs (142 atoms): 3,089 to 3,964 s each on 4 vCPUs (AMD EPYC).", "r²SCAN relaxation of the glass in our DFT code, 6 runs (142 atoms): 77 to 174 s each on 16 vCPUs (AMD EPYC, Intel Xeon).", "levels of the glass in our DFT code, once with HSE06 and twice with dielectric-dependent PBE0, 6 runs (142 atoms): 147 to 551 s each on 16 vCPUs (AMD EPYC, Intel Xeon).", "melt and quench of the insulator on the channel with PET-MAD, 10 runs (289 atoms): 606 to 1,936 s each on 16 vCPUs (AMD EPYC, Intel Xeon).", "r²SCAN relaxation of the stack in our DFT code, 10 runs (289 atoms): 290 to 806 s each on 16 vCPUs (AMD EPYC, Intel Xeon)."]}